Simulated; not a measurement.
{"formula": "Sc6PtP2S3", "space_group": "C2/m", "property": "Bader charges", "method": {"name": "r²SCAN, with Bader's analysis of the density", "program": "our DFT code", "known_error": "In our tests on over 100 crystals, our DFT code's and VASP's mean charges of an element differed by 0.01 e in the median, and by about 0.3 e at most, in perchlorates, where our DFT code's match a calculation with all the electrons."}, "notes": ["A Bader charge is not an oxidation state: in a salt it's usually smaller, and in an alloy it also counts how the atoms share the space.", "Our own script averages the atoms' charges, and gives any maximum of the density on a bond between two like atoms of a non-metal or metalloid to those atoms.", "Electrons between the atoms, as in an electride, count as an atom's unless the density has a maximum there.", "The values leave out spin–orbit coupling."], "values": {"mean_charges_e": {"Sc": 1.68, "Pt": -1.88, "P": -1.84, "S": -1.51}, "mean_basin_volumes_Å3": {"Sc": 10.6, "Pt": 29.6, "P": 26.7, "S": 25.4}}, "structure": {"cell": {"a": 16.406, "b": 3.714, "c": 7.54, "beta": 103.86}, "sites": [["Sc", "4i", 0.1688, 0, 0.0894], ["Sc", "4i", 0.1703, 0, 0.5777], ["Sc", "4i", 0.4991, 0, 0.748], ["Pt", "2a", 0, 0, 0], ["P", "4i", 0.3339, 0, 0.6671], ["S", "2c", 0, 0, 0.5], ["S", "4i", 0.3318, 0, 0.1683]], "relaxed_in": "r²SCAN", "starting_structure": "a calculated one from the Alexandria database"}, "ground_state": {"method": "r²SCAN", "program": "our DFT code", "energy_above_hull_meV_per_atom": 70, "magnetic_order": "none"}, "run_times": {"this_property": ["Our DFT code, r²SCAN single point with Bader charges (12 atoms, 450 k-points): 14 s on 16 vCPUs (AMD EPYC)."]}}